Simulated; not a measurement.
{"formula": "Li3PuO4", "space_group": "I4/mmm", "property": "effective masses", "method": {"name": "r²SCAN without spin–orbit coupling or phonons, as the bare bands' conductivity masses, averaged over each edge's carriers at 300 K", "program": "The DFT code and BoltzTraP2 26.3.1"}, "notes": ["A carrier's mass is the harmonic mean over directions.", "The distance to the next band is the least at one k-point, among the states within 0.1 eV of the edge.", "The masses are averaged over magnetic domains.", "The moments are held in their order, which a real crystal may have lost at 300 K. Another order, even of nearly the same energy, can halve or double a heavy mass.", "Values are capped at 50 mₑ. A heavier mass is only rough, and the interpolation's noise can make it far too light.", "In reality an actinide's 5f bands are much changed by spin–orbit coupling and by correlation, which are left out, so the figures for any edge that is made of them are only a rough guide.", "The remaining notes are on the crystal's structure and ground state.", "A partly filled 5f shell has several states in r²SCAN, and a calculation can end in one that is up to 0.1 eV per atom above the lowest, with another gap and another ranking of the magnetic orders.", "r²SCAN puts the filled 5f levels of plutonium too high and the empty ones too low, so the real gap may be much wider than r²SCAN's, as it was by 1.5 to 2 eV in our tests of three dioxides.", "r²SCAN can choose the wrong magnetic order, or give one to a crystal that really has none."], "caution": "Some of these results are doubtful; see the notes after them.", "structure": {"cell": {"a": 4.463, "c": 8.267}, "sites": [["Li", "2a", 0, 0, 0], ["Li", "4d", 0, 0.5, 0.25], ["Pu", "2b", 0, 0, 0.5], ["O", "4c", 0, 0.5, 0], ["O", "4e", 0, 0, 0.2632]], "relaxed_in": "r²SCAN", "starting_structure": "a calculated one from the Alexandria database"}, "values": {"electron_mass_mₑ": 7.0, "electron_masses_by_direction_mₑ": {"in the ab plane": 4.8, "along c": "over 50"}, "electron_density_of_states_mass_mₑ": 13, "effective_density_of_conduction_states_at_300_K_per_cm3": 1.2e+21, "distance_to_the_next_conduction_band_of_its_spin_eV": 0.14, "hole_mass_mₑ": 3.5, "hole_masses_by_direction_mₑ": {"in the ab plane": 2.5, "along c": 23}, "hole_density_of_states_mass_mₑ": 6.1, "effective_density_of_valence_states_at_300_K_per_cm3": 3.8e+20, "distance_to_the_next_valence_band_of_its_spin_eV": 0.22}, "ground_state": {"method": "r²SCAN", "program": "dft", "energy_above_hull_meV_per_atom": 0, "magnetic_order": "antiferromagnetic"}, "notes_on_the_results": {"notes": ["Electrons: 4.83 mₑ in the ab plane and 68 along c, with a harmonic mean of 6.99. Their density-of-states mass, with all bands and valleys, is 13.2 mₑ. At the edge's own wavevector, the next band of its spin lies 0.18 eV higher. Among the states within 0.1 eV of the edge, that vertical distance falls to about 0.14 eV.", "The gap of these bands, 0.84 eV, is well under HSE06's, 2.79, so their edges may be other states than the real ones, or have other shapes.", "The magnetic cell is twice as large as the crystal's primitive cell. That folds the bands, so the next band can be the same one, brought from another wavevector.", "The remaining notes are on the crystal's structure and ground state.", "The ground state's moments on plutonium are the spins alone, without the orbital moments that spin–orbit coupling brings. The real moments on plutonium, and their order, may be quite different, or they may vanish."], "on_the_method": {"known_error": "We have no test on magnets or on bands as narrow as its electrons' and holes', whose masses depend strongly on the functional, and whose real carriers often hop as small polarons."}}, "run_times": {"this_property": ["r²SCAN single point with band energies, 4 runs (16 atoms, 288 k-points, spin-polarised): from 97 s (bands at 95 k-points) to 2.1 min (bands at 285 k-points) on 16 vCPUs (Intel Xeon), summing to 7.5 min.", "BoltzTraP2, band interpolation and Boltzmann transport (16 atoms, 8 bands, 340 irreducible k-points): 7 s on 4 vCPUs (Intel Xeon).", "Together these used 2.0 vCPU-hours."]}}